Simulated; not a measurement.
{"formula": "CaLa4Zn", "space_group": "P4/mmm", "property": "relaxed structure and formation energy", "method": {"name": "r²SCAN", "program": "dft", "known_error": "On alloys and other crystals with few anions or none in our tests, it missed measured formation enthalpies by 0.05 eV per atom and volumes by 1.5% on average. Its competing phases and elements may have used any of our builds. Put on one zero, their energies agreed within 0.13 meV per atom in nine of ten, but about one magnetic run in fifty ended in another state."}, "notes": ["The hull is built from a list of measured and predicted phases of these elements, in the same method. Most of those were relaxed by a learned potential and then loosely by DFT, which in a few left the potential's cell as it was.", "The states at the Fermi level are averaged over about 0.1 eV.", "A label such as La1 counts that element's sites, in the structure's order.", "The formation energy is relative to fcc Ca, double hcp La and hcp Zn.", "Our list of phases has no other structure of this formula, so none was compared.", "r²SCAN can give a metal moments that are too large, or that the real one lacks, and can choose the wrong order."], "caution": "Some of these results are doubtful; see the notes after them.", "structure": {"cell": {"a": 3.807, "c": 14.657}, "sites": [["Ca", "1a", 0, 0, 0], ["La", "2g", 0, 0, 0.3759], ["La", "2h", 0.5, 0.5, 0.1982], ["Zn", "1d", 0.5, 0.5, 0.5]], "relaxed_in": "r²SCAN", "before_relaxation": {"source": "a calculated one from the Alexandria database", "space_group": "P4/mmm", "cell": {"a": 3.753, "c": 14.66}, "sites": [["Ca", "1a", 0, 0, 0], ["La", "2g", 0, 0, 0.3712], ["La", "2h", 0.5, 0.5, 0.1943], ["Zn", "1d", 0.5, 0.5, 0.5]]}}, "values": {"formation_energy_eV_per_atom": -0.092, "energy_above_hull_meV_per_atom": 29, "cohesive_energy_eV_per_atom": 3.31, "band_gap_eV": 0.0, "states_at_fermi_level_per_eV_per_atom": 1.11, "unenhanced_sommerfeld_coefficient_mJ_per_K2_per_mol_of_atoms": 2.61, "density_g_per_cm3": 5.17, "volume_Å3_per_atom": 35.4, "magnetic_order": "antiferromagnetic", "kind_of_order_is_decided_in_this_method": true, "net_moment_μB_per_formula_unit": 0.0, "dimensions_of_bonding": 3, "is_polar": false, "nearest_neighbours_Å": {"La–Zn": 3.25, "La–La": 3.64, "Ca–Ca": 3.81}, "neighbours": {"Ca": "4 Ca at 3.81 Å and 8 La at 3.96 Å [cuboctahedron]", "La1": "4 Zn at 3.25 Å and 9 La (1 at 3.64, 4 at 3.75 and 4 at 3.81 Å)", "La2": "8 La (4 at 3.75 and 4 at 3.81 Å) and 4 Ca at 3.96 Å", "Zn": "8 La at 3.25 Å [cube]"}, "shortest_distances_of_other_pairs_Å": {"Zn–Zn": 3.81}, "lowest_mixture_of_other_formulas": [{"formula": "La2Zn", "space_group": "I4/mmm", "share_of_atoms": 0.5, "formation_energy_eV_per_atom": -0.242, "structure_is_by_analogy": true}, {"formula": "La", "share_of_atoms": 0.333}, {"formula": "Ca", "share_of_atoms": 0.167}], "energy_above_that_mixture_meV_per_atom": 29}, "notes_on_the_results": {"notes": ["DFT reaches this structure both by itself and after a learned potential has taken the relaxation's first steps. No distortion of lower symmetry was looked for, except any that an order of spins or orbitals brings, so the crystal may be unstable against one.", "In its magnetic order, a distortion strains the crystal by up to 0.4%, which is averaged out in the structure that is given."]}, "run_times": {"relaxation_and_ground_state": ["The learned potential PET-MAD, first guess at the structure, which DFT may not use (6 atoms): 13 s on 4 vCPUs (AMD EPYC).", "r²SCAN single point, 13 runs: from 9 s (6 atoms, 256 k-points, light settings) to 61 s (6 atoms, 256 k-points, spin-polarised, light settings) on 4 vCPUs (AMD EPYC), summing to 7.0 min.", "r²SCAN single point, 7 runs (12 atoms, 128 k-points, spin-polarised, light settings): 18 to 35 s each on 16 vCPUs (AMD EPYC), summing to 2.6 min.", "r²SCAN relaxation, 5 runs (spin-polarised): from 17 s (6 atoms, 196 k-points, 7 steps) to 54 s (12 atoms, 256 k-points, 4 steps) on 16 vCPUs (AMD EPYC), summing to 2.5 min.", "r²SCAN relaxation (6 atoms, 72 k-points, spin-polarised, 4 steps): 35 s on 4 vCPUs (AMD EPYC).", "r²SCAN single point with band energies (12 atoms, 256 k-points, bands at 190 k-points, spin-polarised): 2.1 min on 16 vCPUs (AMD EPYC).", "Together these used 2.4 vCPU-hours."]}}